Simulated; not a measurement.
{"formula": "Sr3WN4", "space_group": "Pmn2_1", "property": "phonon spectrum", "method": {"name": "harmonic phonons by finite displacements in r²SCAN", "program": "Our DFT code for the forces and phonopy 4.13 for the interpolation, with our own scripts for the force constants and sums", "known_error": "In our tests of r²SCAN, 11 of 136 crystals with a measured structure had an imaginary mode, and in 7 crystals whose lowest mode was at 20i to 73i cm⁻¹, VASP's lay within 9 cm⁻¹ of it."}, "notes": ["The force constants are from frozen waves at 8 distinct wavevectors, on a superlattice that is at least 11 Å across.", "The LO–TO splitting is from Born charges and ε∞ found by perturbation theory in our DFT code with r²SCAN.", "The optical frequencies at Γ are without the shift of the longitudinal modes.", "The zone's boundary is listed only where a wave doubles the cell.", "The dispersion's lines are in the reciprocal axes of the conventional cell, and run from Γ up to the wave that doubles the primitive cell. A point with * is interpolated, which is least sure for the lowest branches, and can make a real mode imaginary. At ζ = 0 the longitudinal modes have their shift for that direction.", "A negative frequency is an imaginary one.", "Wavevectors q are in the reciprocal axes of the conventional cell.", "The values leave out spin–orbit coupling.", "The remaining notes are on the crystal's structure and ground state.", "The gap in r²SCAN is typically 20 to 30% too narrow, by our tests."], "caution": "Some of these results are doubtful; see the notes after them.", "values": {"has_imaginary_modes": true, "most_imaginary_frequency_cm-1": -22, "most_imaginary_at": "q = (0, 1/2, 0)", "highest_frequency_cm-1": 891, "optical_frequencies_at_gamma_cm-1": [62, 88, 94, 102, 104, 105, 108, 114, 130, 136, 139, 142, 146, 151, 162, 162, 170, 179, 187, 199, 204, 268, 270, 275, 283, 298, 329, 359, 385, 395, 403, 410, 411, 466, 472, 495, 500, 656, 665, 706, 708, 708, 743, 881, 882], "highest_longitudinal_frequency_at_gamma_cm-1": 886, "frequencies_at_zone_boundary_cm-1": {"q = (0, 1/2, 0)": [-22, 16, 58, 70, 70, 83, 93, 104, 107, 114, 117, 129, 139, 143, 147, 149, 156, 159, 162, 165, 168, 168, 204, 214, 267, 267, 273, 293, 294, 301, 367, 376, 402, 412, 417, 423, 470, 481, 498, 503, 655, 683, 704, 720, 724, 790, 882, 884], "q = (1/2, 0, 0)": [44, 44, 58, 58, 87, 87, 108, 108, 119, 119, 125, 125, 136, 136, 144, 144, 157, 157, 168, 168, 185, 185, 195, 195, 270, 270, 290, 290, 319, 319, 369, 369, 397, 397, 411, 411, 467, 467, 504, 504, 674, 674, 722, 722, 750, 750, 882, 882], "q = (1/2, 0, 1/2)": [47, 47, 71, 71, 75, 75, 80, 80, 103, 103, 114, 114, 130, 130, 150, 150, 157, 157, 169, 169, 190, 190, 194, 194, 271, 271, 303, 303, 321, 321, 372, 372, 396, 396, 415, 415, 479, 479, 514, 514, 670, 670, 689, 689, 753, 753, 890, 890], "q = (1/2, 1/2, 0)": [49, 49, 76, 76, 79, 79, 92, 92, 112, 112, 133, 133, 144, 144, 151, 151, 154, 154, 161, 161, 175, 175, 189, 189, 266, 266, 299, 299, 304, 304, 366, 366, 388, 388, 441, 441, 466, 466, 498, 498, 663, 663, 720, 720, 757, 757, 883, 883], "q = (0, 0, 1/2)": [49, 49, 62, 62, 75, 75, 76, 76, 99, 99, 117, 117, 132, 132, 142, 142, 143, 143, 161, 161, 195, 195, 211, 211, 274, 274, 283, 283, 321, 321, 386, 386, 405, 405, 407, 407, 482, 482, 507, 507, 672, 672, 677, 677, 760, 760, 890, 890], "q = (0, 1/2, 1/2)": [59, 59, 68, 68, 77, 77, 82, 82, 92, 92, 106, 106, 127, 127, 127, 127, 161, 161, 171, 171, 174, 174, 209, 209, 276, 276, 289, 289, 303, 303, 370, 370, 411, 411, 420, 420, 482, 482, 510, 510, 670, 670, 703, 703, 748, 748, 890, 890], "q = (1/2, 1/2, 1/2)": [63, 63, 69, 69, 78, 78, 96, 96, 108, 108, 111, 111, 117, 117, 132, 132, 156, 156, 174, 174, 181, 181, 193, 193, 282, 282, 296, 296, 306, 306, 366, 366, 391, 391, 434, 434, 478, 478, 505, 505, 691, 691, 706, 706, 733, 733, 890, 890]}, "dispersion_cm-1": {"(ζ, 0, 0)": {"ζ = 0": [0, 0, 0, 62, 88, 94, 102, 104, 105, 108, 114, 130, 136, 139, 145, 146, 151, 162, 170, 179, 187, 189, 199, 204, 268, 270, 275, 283, 298, 329, 359, 385, 395, 409, 410, 411, 466, 472, 500, 506, 665, 706, 708, 708, 743, 763, 881, 882], "ζ = 1/4*": [17, 29, 47, 76, 81, 85, 101, 105, 110, 116, 124, 131, 132, 142, 142, 143, 153, 160, 170, 180, 183, 184, 198, 199, 267, 275, 280, 287, 306, 325, 363, 380, 394, 406, 410, 410, 466, 470, 501, 505, 668, 688, 712, 725, 740, 760, 882, 882], "ζ = 1/2": [44, 44, 58, 58, 87, 87, 108, 108, 119, 119, 125, 125, 136, 136, 144, 144, 157, 157, 168, 168, 185, 185, 195, 195, 270, 270, 290, 290, 319, 319, 369, 369, 397, 397, 411, 411, 467, 467, 504, 504, 674, 674, 722, 722, 750, 750, 882, 882]}, "(0, ζ, 0)": {"ζ = 0": [0, 0, 0, 62, 88, 94, 102, 104, 105, 109, 114, 130, 136, 139, 142, 146, 152, 162, 162, 170, 187, 199, 199, 212, 269, 270, 275, 283, 298, 329, 359, 386, 395, 403, 410, 432, 471, 472, 495, 500, 656, 665, 708, 708, 741, 792, 881, 882], "ζ = 1/4*": [10, 32, 47, 52, 86, 88, 92, 95, 105, 120, 123, 127, 136, 136, 146, 148, 150, 157, 162, 168, 177, 193, 201, 212, 268, 268, 274, 289, 293, 314, 362, 382, 397, 410, 418, 423, 470, 477, 497, 501, 655, 674, 706, 710, 736, 791, 882, 883], "ζ = 1/2": [-22, 16, 58, 70, 70, 83, 93, 104, 107, 114, 117, 129, 139, 143, 147, 149, 156, 159, 162, 165, 168, 168, 204, 214, 267, 267, 273, 293, 294, 301, 367, 376, 402, 412, 417, 423, 470, 481, 498, 503, 655, 683, 704, 720, 724, 790, 882, 884]}, "(0, 0, ζ)": {"ζ = 0": [0, 0, 0, 62, 88, 94, 102, 104, 105, 108, 114, 130, 136, 142, 144, 151, 162, 162, 168, 170, 179, 189, 204, 217, 268, 270, 275, 283, 298, 329, 383, 385, 399, 403, 410, 411, 466, 472, 495, 500, 656, 665, 706, 708, 743, 791, 882, 886], "ζ = 1/4*": [39, 40, 55, 61, 77, 78, 88, 93, 99, 100, 109, 118, 129, 143, 144, 151, 155, 160, 162, 166, 188, 194, 203, 217, 271, 273, 276, 285, 308, 327, 384, 386, 402, 404, 409, 409, 473, 477, 501, 504, 658, 667, 696, 696, 746, 780, 886, 888], "ζ = 1/2": [49, 49, 62, 62, 75, 75, 76, 76, 99, 99, 117, 117, 132, 132, 142, 142, 143, 143, 161, 161, 195, 195, 211, 211, 274, 274, 283, 283, 321, 321, 386, 386, 405, 405, 407, 407, 482, 482, 507, 507, 672, 672, 677, 677, 760, 760, 890, 890]}}, "density_of_states": {"bin_width_cm-1": 50, "percent_of_modes": [3, 14, 17, 14, 2, 9, 4, 7, 6, 5, 4, 0, 0, 6, 5, 2, 0, 4], "percent_imaginary": "<0.1"}, "mean_frequency_cm-1": null, "zero_point_energy_meV_per_atom": null, "vibrational_entropy_J_per_K_mol_atoms": null, "isochoric_heat_capacity_J_per_K_mol_atoms": null}, "structure": {"cell": {"a": 7.922, "b": 6.885, "c": 5.69}, "sites": [["Sr", "2a", 0, 0.1437, 0], ["Sr", "4b", 0.2433, 0.3255, 0.4989], ["W", "2a", 0, 0.821, 0.4662], ["N", "2a", 0, 0.0878, 0.5459], ["N", "2a", 0, 0.8161, 0.142], ["N", "4b", 0.2023, 0.692, 0.5525]], "relaxed_in": "r²SCAN", "starting_structure": "a calculated one from the Open Quantum Materials Database"}, "ground_state": {"method": "r²SCAN", "program": "our DFT code", "energy_above_hull_meV_per_atom": 49, "magnetic_order": "none"}, "notes_on_the_results": {"notes": ["There are imaginary modes at 1 of the 8 wavevectors that were calculated. The lowest calculated mode is 22i cm⁻¹ at q = (0, 1/2, 0). It has 83% of its kinetic energy on Sr and 16% on N. So the crystal would probably distort at 0 K, unless zero-point motion prevents it. Heat can make such a structure stable, which harmonic phonons can't show.", "The sums over the modes don't count as values, since they need every mode to be real. With every imaginary mode taken as a real one of the same size, the sums over the zone give a mean frequency of 314 cm⁻¹, a zero-point energy of 58.5 meV per atom, and at 298 K an entropy of 25.4 and a heat capacity of 19.9 J/(K·mol of atoms). The lowest gap in the spectrum runs from 217 to 264 cm⁻¹.", "The remaining notes are on the crystal's structure and ground state.", "The crystal lies 49 meV per atom above another structure of this formula, one built by analogy with a form of Sr₃MoN₄, in space group C2/c."]}, "run_times": {"this_property": ["Our DFT code, r²SCAN single point (16 atoms, 96 k-points): 24 s on 4 vCPUs (AMD EPYC).", "Our DFT code, r²SCAN single point, 118 runs: from 13 s (16 atoms, 96 k-points) to 39 s (32 atoms, 48 k-points) on 16 vCPUs (AMD EPYC), summing to 49 min.", "Our DFT code, r²SCAN DFPT permittivity and Born charges with their ground state (16 atoms, 48 k-points, further k-points of its own for the field's response): 66 s on 4 vCPUs (Intel Xeon).", "phonopy, phonon spectrum and thermal properties from given force constants (16 atoms): 6 s on 4 vCPUs (Intel Xeon).", "phonopy, phonon density of states from given force constants (16 atoms): 2 s on 4 vCPUs (Intel Xeon).", "phonopy, phonon dispersion from given force constants (16 atoms): 1 s on 4 vCPUs (Intel Xeon).", "Together these used 13 vCPU-hours."]}}